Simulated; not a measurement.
{"step": "Al(CH3)3* → Al(CH3)2* + CH3*", "covered_by": "PF3*, 2 in the cell, or 1.9 a nm²", "face": "RuAl(100)", "about": "Part of a network of reactions for the thermal atomic layer deposition of RuAl on itself. The slab was cut from the crystal at rev-vdW-DF2's lattice (a = 2.993 Å), and is 8.8 Å thick, with its lowest 57% of atoms held and Al outermost. In rev-vdW-DF2 it had the lowest surface energy of 8 endings of 5 low-index faces that aren't polar, each in its smallest cell, at chemical potentials midway between those of the film's equilibria with its two neighbouring solids. In rev-vdW-DF2's tests of this slab with Cl, CO and an adatom, a finer k-mesh than the energies' moved an energy of adsorption by up to 0.02 eV (0.9%), a wider cell (where the site was the same) by 0.02 eV (0.9%), and more held layers by 0.02 eV (1.2%), where the percentages are of those energies' mean size.", "method": "Plane-wave PAW DFT in our DFT code. rev-vdW-DF2 made the structures and vibrations, from starts that learned potentials proposed, and r²SCAN+rVV10, optB88-vdW and RPBE are single points on those structures. optB88-vdW is close kin to rev-vdW-DF2, so their agreement shows little. RPBE has no dispersion, so it binds large fragments too weakly, to the slab and to each other. A star marks what is adsorbed. Energies are electronic, with no zero-point energy unless they say so. PET-MAD ran with D3 dispersion. The slab is Al48Ru36, with its lowest 48 atoms held, in a cell of 1.07 nm² by 25 Å, with a dipole correction. Its k-mesh is 2×2 shifted for structures and 3×3 for energies, which are extrapolated from a Gaussian smearing of 0.2 eV. Each energy had a search for lower electronic states. rev-vdW-DF2's also tested for a magnet, and the other methods have spin only where it found one. In a bond or a structure the slab's atoms are marked (s) and the layer's (l), and z is from the slab's highest atom under the layer alone. Atoms count as bonded within 1.22 times the sum of their covalent radii plus 0.1 Å, and hollows of different stacking aren't told apart. Wavenumbers are with the slab held still, so by the reduced mass the stretch of a bond to one of its atoms is too low, by up to about half where that atom is much the lighter. The layer is held still too, so the stretch of a heavy atom's bond to one of its light atoms can be several times too low. The layer's copies are spectators, and whatever the equation names is added to them. Every structure has that same count, which stay whole on the slab but are arranged anew, and its energy is taken against the layer alone, as its own search arranged it, which needn't be the lowest way. What is added can squeeze the spectators into the rest of a small cell, which can cost more than on a wide face at this coverage. Only a metal atom that is added, bare or in a complex, may bond to spectators, and not if one of its ligands is their like. Any other bond to one counts as another species, and so as another step. Whether such a layer would form, or last at a process's temperature, isn't tested here. Each reactant and product is at its lowest found, in a cell of its own with the whole layer. But Al(CH3)3* was sought by landing the free molecule, so a lower form may lie behind a barrier. A path may pass through such a form, and the values still count from the given one.", "the_layer_alone_in_rev-vdW-DF2": {"copies_by_their_bonds": {"F to 1 Al (×2); P to 4 Al": 2}}, "search": "The learned potential PET-MAD began 18 scans and 40 guesses with the bonds half made, tried tops in 80 further arrangements of the spectators, and refined the lowest. DFT tried 2 of its lowest paths, and a lower one may exist. Moves between sites, of the spectators too, are taken to be faster than the step.", "known_errors": ["Against 15 barriers of small molecules on Ru, Rh, Ir and NiAl, derived from measurements (three are those of functionals that match molecular beams, one of them RPBE), the mean absolute error was 0.41 eV (46% of the mean size) in rev-vdW-DF2, 0.50 (55%) in r²SCAN+rVV10, 0.35 (39%) in optB88-vdW and 0.16 (18%) in RPBE. On average rev-vdW-DF2 put the 7 from the gas 0.56 eV (77%) too low, the 5 splittings on the surface 0.29 eV (31%) too low and the 3 recombinations 0.28 eV (22%) too high. In rev-vdW-DF2, 29 differences between them of over 0.2 eV (0.87 on average) were 58% off, and 86% had the right sign. So rev-vdW-DF2 missed our pass mark (0.2 eV and 25%, with differences under 50% off and 85% right in sign). RPBE met it. Trends between faces are barely tested. No measured case had a halogen, a precursor or a large ligand, or was on Mo or a silicide.", "In all 26 whole reactions that were checked against tabulated enthalpies (of metal halides, carbonyls and RuO₄), all four methods put the way from the gaseous precursor to the film too far uphill, by a mean 1.6 to 1.9 eV a molecule (47% to 57% of the mean size). Their spread doesn't show this error, and how it's shared among the steps is unknown.", "That check is of clean faces. Among spectators only two values were checked, water's binding among O on Ru and CO's barrier to burning among O on Rh (with 0.44 of a layer, against the measured 0.5), and the mean absolute error was 0.18 eV (20% of the mean size) in rev-vdW-DF2, 0.33 (37%) in r²SCAN+rVV10, 0.18 (21%) in optB88-vdW and 0.27 (30%) in RPBE. These are too few for a pass.", "A lower arrangement may exist. A fragment that is no step's reactant has seldom had such a start.", "Of 161 random states and tops on covered faces, a search twice as long from another seed found one lower by over 0.1 eV for 29 (18%), by 1.12 eV at most, and only a higher one for 25. It found one for 1 of the 2 that had none.", "In 14 random cases with no spin in the narrower cells, VASP's r²SCAN+rVV10 gave the saddles' heights over their two ends within 0.008 eV of this program's on average (1.0% of their mean size), and 0.04 eV at worst."], "outcome": "The top is a saddle that was converged on DFT's forces, with a negative curvature along its mode. DFT relaxations from its two sides gave the structures before and after it. Those could stop at 0.05 eV/Å, so either may be a shelf and no true minimum.", "top_above_the_reactants_eV": {"covered": {"rev-vdW-DF2": 0.75, "r²SCAN+rVV10": 0.87, "optB88-vdW": 0.71, "RPBE": 0.69, "range": "0.18 eV, 24% of their mean size (0.16 eV without RPBE)"}, "clean": {"rev-vdW-DF2": 0.95, "r²SCAN+rVV10": 1.13, "optB88-vdW": 0.91, "RPBE": 0.85}}, "top_above_the_free_molecule_eV": {"covered": {"rev-vdW-DF2": -1.0, "r²SCAN+rVV10": -1.1, "optB88-vdW": -1.06, "RPBE": 0.07, "range": "1.17 eV, 145% of their mean size (0.10 eV without RPBE)", "signs": "differ, but only by RPBE's"}, "clean": {"rev-vdW-DF2": -0.54, "r²SCAN+rVV10": -0.58, "optB88-vdW": -0.56, "RPBE": 0.3}}, "top_above_the_products_eV": {"covered": {"rev-vdW-DF2": 0.38, "r²SCAN+rVV10": 0.36, "optB88-vdW": 0.4, "RPBE": 0.51, "range": "0.15 eV, 36% of their mean size (0.04 eV without RPBE)"}, "clean": {"rev-vdW-DF2": 0.51, "r²SCAN+rVV10": 0.49, "optB88-vdW": 0.54, "RPBE": 0.61}}, "reaction_energy_eV": {"covered": {"rev-vdW-DF2": 0.37, "r²SCAN+rVV10": 0.51, "optB88-vdW": 0.31, "RPBE": 0.18, "range": "0.33 eV, 96% of their mean size (0.20 eV without RPBE)", "signs": "agree"}, "clean": {"rev-vdW-DF2": 0.43, "r²SCAN+rVV10": 0.63, "optB88-vdW": 0.37, "RPBE": 0.24}}, "rise_of_the_top_from_the_clean_face_eV": {"rev-vdW-DF2": -0.45, "r²SCAN+rVV10": -0.52, "optB88-vdW": -0.49, "RPBE": -0.23, "range": "0.29 eV, 69% of their mean size (0.07 eV without RPBE)", "signs": "agree"}, "entrance": "PET-MAD pressed the molecule through the layer onto the slab and lifted it off in several ways, and DFT relaxed only the highest point of the lowest one or two, with the height of its centre held and springs that keep its bonds from stretching far, which can raise it. A point whose layer then moved by over 0.8 Å is passed over, so the easiest way in may be lower. It lay 3.1 Å from the slab, and at -0.36 eV against the free molecule in rev-vdW-DF2. So no clear barrier over the gas was seen, but the potential may hide one further in.", "rates": {"about": "By transition-state theory, at kT/h over the highest in free energy of the top and the two sides, with no tunnelling, diffusion or count of equivalent paths. Where two fragments meet, a constant is per site, and is to be multiplied by both coverages. The adsorbate's atoms vibrate harmonically on a rigid slab, with imaginary modes and those under 50 cm⁻¹ raised to that, which understates the entropy of what is loosely bound. They leave out the layer's own vibrations and the entropy of its arrangements.", "°C": [200, 300, 400], "forward": {"rev-vdW-DF2_zero_point_change_to_the_top_eV": -0.05, "rev-vdW-DF2_prefactor_over_the_top_at_300_°C_per_s": "1.3e+13", "log10_rate_constant_per_s": {"rev-vdW-DF2": [5.6, 7.0, 7.9], "r²SCAN+rVV10": [4.3, 5.9, 7.0], "optB88-vdW": [6.0, 7.3, 8.2], "RPBE": [6.3, 7.5, 8.4], "range": [2.0, 1.6, 1.4], "range_without_RPBE": [1.7, 1.4, 1.2]}}, "backward": {"rev-vdW-DF2_zero_point_change_to_the_top_eV": -0.03, "rev-vdW-DF2_prefactor_over_the_top_at_300_°C_per_s": "1.3e+12", "log10_rate_constant_per_s": {"rev-vdW-DF2": [8.3, 9.0, 9.5], "r²SCAN+rVV10": [8.6, 9.2, 9.7], "optB88-vdW": [8.1, 8.8, 9.3], "RPBE": [7.0, 7.9, 8.5], "range": [1.6, 1.3, 1.2], "range_without_RPBE": [0.5, 0.4, 0.4]}}, "from_the_gas": {"about": "Of an ideal gas that is trapped at every collision, and then either leaves or takes this step, on 15 sites a nm². It assumes a free way to where the path begins, which may be a ready hole in the layer, so the real chance may be orders of magnitude lower.", "collisions_per_site_and_s_at_10_Pa": [9500.0, 8600.0, 8000.0], "log10_chance_per_collision_if_the_way_in_is_free": {"rev-vdW-DF2": [0.0, 0.0, 0.0], "r²SCAN+rVV10": [0.0, 0.0, 0.0], "optB88-vdW": [0.0, 0.0, 0.0], "RPBE": [-6.8, -6.5, -6.3], "range": [6.8, 6.5, 6.3], "range_without_RPBE": [0.0, 0.0, 0.0]}}}, "in_rev-vdW-DF2": {"apart": {"Al(CH3)3*": "Al to 4 Al and 1 Ru; C to 1 Al (×2)", "Al(CH3)2*": "Al to 4 Al and 1 Ru; C to 1 Al", "CH3*": "C to 1 Al"}, "along_the_path": {"before": {"eV_against_the_top_on_the_structures_mesh": -0.77, "parting_Al1–C2_Å": 2.17, "bonded": "Al to 4 Al and 1 Ru; C to 1 Al (×2)"}, "top": {"eV_against_the_top_on_the_structures_mesh": 0.0, "parting_Al1–C2_Å": 3.56, "bonded": "Al to 4 Al and 1 Ru; C to 2 Al; C to 1 Al"}, "after": {"eV_against_the_top_on_the_structures_mesh": -0.37, "parting_Al1–C2_Å": 4.54, "bonded": "Al to 4 Al and 1 Ru; C to 1 Al (×2)"}}, "at_the_top": {"bonds_to_the_slab_Å": {"Al1–Ru(s)": [2.46], "Al1–Al(s)": [2.59, 2.82, 2.95, 3.08], "C2–Al(s)": [2.22, 2.3], "C6–Al(s)": [2.24]}, "own_bonds_Å": {"Al1–C6": 2.13, "Al1–C10": 1.96}, "bader_charge_e": -0.3, "bader_charges_e": {"Al1": 1.98, "C2": -0.84, "C6": -0.91, "C10": -0.73}, "work_function_eV": {"the_layer_alone": 5.1, "with_it": 4.77}, "wavenumbers_cm-1": "162i 32 60 124 135 160 183 189 201 225 240 300 340 375 429 516 593 602 628 637 675 1171 1182 1211 1357 1370 1381 1386 1389 1397 2867 2894 2896 2929 2942 2978 2998 3013 3018", "to_the_nearest_spectators_Å": ["H4–F(l) 2.42", "H12–P(l) 3.15"], "structure_Å": "Al1 0.00 0.00 1.63; C2 3.21 1.55 1.79; H3 2.40 2.08 2.32; H4 4.17 1.98 2.14; H5 3.31 0.54 2.24; C6 -0.48 1.97 2.29; H7 -0.63 3.04 2.04; H8 0.31 2.00 3.06; H9 -1.42 1.67 2.78; C10 0.27 -0.95 3.33; H11 1.34 -1.02 3.58; H12 -0.11 -1.98 3.29; H13 -0.24 -0.44 4.16; Ru(s) 0.14 -0.27 -0.80; Al(s) -0.36 2.02 0.05; Al(s) 2.44 0.32 0.01; Al(s) -2.19 -0.73 0.00; Al(s) 0.59 -2.57 0.05; Al(s) 3.80 2.54 -0.10; F(l) 6.33 1.01 1.68; P(l) 0.94 -4.55 1.79"}}, "notes_on_the_results": {"doubts": ["In rev-vdW-DF2 3 of 6 starts of Al(CH3)3* didn't stay as they were. The lowest of those bonded to a spectator, or changed or pushed off one, 0.06 eV above the given state."]}, "run_times": ["a search for a fragment's layers with the learned potential PET-MAD (100 atoms): 693 s on 16 vCPUs (AMD EPYC).", "anneals by molecular dynamics, and relaxations with a learned potential, and not DFT (92 atoms): 126 s on one shared H100.", "relaxations with a learned potential, and not DFT (92 atoms): 1 s on one shared H100.", "rev-vdW-DF2 relaxation of a slab in our DFT code, 5 runs (92 atoms): 50 to 88 s each on 16 vCPUs (AMD EPYC).", "rev-vdW-DF2 single point on a slab in our DFT code, with a search for lower electronic states, 3 runs (92 to 105 atoms): 28 to 408 s each on 16 vCPUs (AMD EPYC, Intel Xeon).", "a search for a fragment's poses with the learned potential PET-MAD (97 atoms): 335 s on 16 vCPUs (AMD EPYC).", "a search for a step's saddles with the learned potential PET-MAD, 2 runs (97 to 105 atoms): 1,321 to 3,321 s each on 16 vCPUs (AMD EPYC, Intel Xeon).", "a search for a fragment's poses among spectators with the learned potential PET-MAD (105 atoms): 1,024 s on 16 vCPUs (AMD EPYC).", "rev-vdW-DF2 search for a saddle and its ends in our DFT code, with the learned potential PET-MAD choosing the steps (105 atoms): 755 s on 16 vCPUs (AMD EPYC).", "r²SCAN+rVV10 single point on a slab in our DFT code, with a search for lower electronic states, 2 runs (92 to 105 atoms): 206 to 222 s each on 16 vCPUs (AMD EPYC, Intel Xeon).", "optB88-vdW single point on a slab in our DFT code, with a search for lower electronic states, 2 runs (92 to 105 atoms): 58 to 65 s each on 16 vCPUs (AMD EPYC, Intel Xeon).", "RPBE single point on a slab in our DFT code, with a search for lower electronic states, 2 runs (92 to 105 atoms): 30 to 41 s each on 16 vCPUs (AMD EPYC).", "rev-vdW-DF2 force constants of an adsorbate by finite differences in our DFT code, 3 runs (105 atoms): 395 to 569 s each on 16 vCPUs (AMD EPYC, Intel Xeon)."]}